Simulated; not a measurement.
{"formula": "MgHg2CdSe4", "space_group": "I-42m", "property": "Seebeck coefficient against doping and temperature", "of": {"carriers": "electrons"}, "method": {"name": "Boltzmann equation at a constant relaxation time, on HSE06's bands with spin–orbit coupling, as our own script fitted them to its levels and r²SCAN's", "program": "The DFT code and BoltzTraP2 26.3.1", "known_error": "In our tests on 16 doped crystals with gaps under 1 eV in r²SCAN, it missed 66 measured coefficients by 20 μV/K in the median, and nine in ten by under 70."}, "notes": ["BoltzTraP2 interpolated the bands from 112 k-points that symmetry leaves distinct, and misses further points near the edges by about 1 meV.", "Each mass is that of one parabolic band with as many electrons and the same conductivity or Seebeck coefficient.", "The values without an axis are for grains of all orientations side by side.", "While one sign of carrier conducts, the coefficient depends on how the relaxation time changes with energy, and not on its length. The second set of values has scattering in proportion to the density of states, which in doped crystals missed measurements by more, nearly always falling short, and sometimes had the wrong sign.", "The highest power factor is sought among the dopings of 10¹⁷ to 10²¹ per cm³ that give the coefficient the carriers' own sign, and leave the Fermi level within 0.5 eV of the gap.", "Doping only moves the Fermi level in the static crystal's bands, which is crude at 10²¹ per cm³. Phonon drag and polarons are left out, and whether the crystal can be so doped or so heated isn't calculated.", "The remaining notes are on the crystal's structure and ground state.", "Without spin–orbit coupling, a narrow gap in r²SCAN+rVV10 of a compound of Sb, Te, Hg or Tl can be too wide as well as too narrow."], "caution": "Some of these results are doubtful; see the notes after them.", "structure": {"cell": {"a": 6.097, "c": 12.075}, "sites": [["Mg", "2a", 0, 0, 0], ["Hg", "4d", 0, 0.5, 0.25], ["Cd", "2b", 0, 0, 0.5], ["Se", "8i", 0.2445, 0.2445, 0.1208]], "relaxed_in": "r²SCAN+rVV10", "starting_structure": "a calculated one from the Alexandria database"}, "values": {"net_doping_per_cm3": [1e+18, 1e+19, 1e+20, 1e+21], "seebeck_coefficient_microvolt_per_K": {"300 K": [-204, -68, null, null], "600 K": [-295, -126, null, null], "900 K": [-352, -172, null, null]}, "seebeck_coefficient_with_scattering_by_density_of_states_microvolt_per_K": {"300 K": [-154, -35, null, null], "600 K": [-236, -75, null, null], "900 K": [-287, -111, null, null]}, "seebeck_coefficient_by_axis_microvolt_per_K": {"a": {"300 K": [-204, -68, null, null], "600 K": [-294, -126, null, null], "900 K": [-352, -172, null, null]}, "c": {"300 K": [-205, -68, null, null], "600 K": [-295, -126, null, null], "900 K": [-353, -173, null, null]}}, "conductivity_over_relaxation_time_1e18_per_ohm_m_s": {"300 K": [0.26, 2.2, null, null], "600 K": [0.24, 2.1, null, null], "900 K": [0.22, 2.0, null, null]}, "conductivity_over_relaxation_time_by_axis_1e18_per_ohm_m_s": {"a": {"300 K": [0.27, 2.3, null, null], "600 K": [0.24, 2.2, null, null], "900 K": [0.22, 2.0, null, null]}, "c": {"300 K": [0.24, 2.1, null, null], "600 K": [0.22, 2.0, null, null], "900 K": [0.2, 1.9, null, null]}}, "undoped_seebeck_coefficient_microvolt_per_K": {"600 K": -667, "900 K": -436}, "undoped_seebeck_coefficient_with_scattering_by_density_of_states_microvolt_per_K": {"600 K": -859, "900 K": -565}, "undoped_seebeck_coefficient_by_axis_microvolt_per_K": {"a": {"600 K": -664, "900 K": -434}, "c": {"600 K": -671, "900 K": -440}}, "undoped_conductivity_over_relaxation_time_1e18_per_ohm_m_s": {"600 K": 0.00017, "900 K": 0.009}, "undoped_conductivity_over_relaxation_time_by_axis_1e18_per_ohm_m_s": {"a": {"600 K": 0.00017, "900 K": 0.0093}, "c": {"600 K": 0.00016, "900 K": 0.0085}}, "undoped_carriers_of_each_sign_per_cm3": {"600 K": 610000000000000.0, "900 K": 3.6e+16}, "fermi_level_above_the_conduction_band_bottom_eV": {"300 K": [0.02, 0.15, null, null], "600 K": [-0.04, 0.13, null, null], "900 K": [-0.12, 0.1, null, null]}, "conductivity_mass_in_electron_masses": {"300 K": [0.11, 0.13, null, null], "600 K": [0.12, 0.13, null, null], "900 K": [0.13, 0.14, null, null]}, "seebeck_mass_in_electron_masses": {"300 K": [0.1, 0.11, null, null], "600 K": [0.11, 0.11, null, null], "900 K": [0.11, 0.12, null, null]}, "highest_power_factor_over_relaxation_time_1e10_W_per_m_K2_s": {"300 K": 1.2, "600 K": 3.4, "900 K": 6.1}, "doping_at_that_power_factor_per_cm3": {"300 K": 3e+18, "600 K": 9e+18, "900 K": 2e+19}, "seebeck_coefficient_at_that_power_factor_microvolt_per_K": {"300 K": -132, "600 K": -133, "900 K": -135}, "gap_of_these_bands_eV": 1.03}, "ground_state": {"method": "r²SCAN+rVV10", "program": "dft", "energy_above_hull_meV_per_atom": 28, "magnetic_order": "none"}, "notes_on_the_results": {"notes": ["The bands are r²SCAN's, corrected by a fit to HSE06's own levels at 35 k-points. Near the edges the fit misses a point that is left out of it by about 2 meV, on average.", "The bands have a gap of 1.03 eV, against a gap of 0.59 eV in r²SCAN with spin–orbit coupling.", "Within 0.3 eV of their bottom, the conduction bands have minima at Γ (one valley).", "The undoped values hang on the gap, and the coefficient above all on the assumption that electrons and holes have the same relaxation time. At 600 and 900 K they hold only for a perfect crystal, since a real one's defects can outnumber so few carriers. At 600 K the coefficient can be tens of μV/K off, since the sums count no state over 18 kT from the Fermi level. At 300 K the gap is too wide for the sums to give them.", "A null Seebeck coefficient at one doping is where the Fermi level would lie over 0.5 eV beyond the gap, which wasn't calculated."]}, "run_times": {"this_property": ["r²SCAN single point, 2 runs (8 atoms): 12 s (75 k-points) and 21 s (200 k-points) on 4 vCPUs (Intel Xeon).", "r²SCAN single point with band energies, 2 runs (8 atoms, 5×5×5 k-mesh): 14 s (bands at 70 k-points) and 19 s (bands at 3 k-points) on 4 vCPUs.", "r²SCAN+SOC single point with band energies, 4 runs (8 atoms, 75 k-points): from 14 s (bands at 16 k-points) to 40 s (bands at 70 k-points) on 16 vCPUs (AMD EPYC), summing to 98 s.", "r²SCAN+SOC single point with band energies, 2 runs (8 atoms, 75 k-points): 39 s (bands at 2 k-points) and 43 s (bands at 5 k-points) on 4 vCPUs (AMD EPYC).", "Gaussian-process model of a hybrid's correction to the bands, 3 runs: 1 s each on 4 vCPUs (Intel Xeon), summing to 3 s.", "HSE06+SOC single point with band energies, 2 runs (8 atoms, 16 k-points, light settings): 3.2 min (bands at 12 k-points) and 4.4 min (bands at 18 k-points) on 16 vCPUs (AMD EPYC).", "BoltzTraP2, band interpolation and Boltzmann transport (8 atoms, 10 bands, 112 irreducible k-points): 8 s on 4 vCPUs (Intel Xeon).", "BoltzTraP2, band interpolation and search for valleys (8 atoms, 10 bands, 112 irreducible k-points): 7 s on 4 vCPUs (Intel Xeon).", "Together these used 2.6 vCPU-hours."]}}